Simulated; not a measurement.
{"series": "Guests making the same hops into vacancies of amorphous Ta₅₀C₂₅N₂₅, in which only the guest changes", "guest": "Rh", "host": "amorphous Ta₅₀C₂₅N₂₅", "what": "One Rh atom on a site of Ta, hopping into a vacancy of that site's element beside it. A real glass needn't diffuse by vacancies, which can close up, above all when it's warm.", "method": "Plane-wave PAW DFT in our DFT code, in neutral cells at the host's own lattice, with a Gaussian smearing of 0.1 eV and no vibrational terms. r²SCAN relaxed the atoms to about 0.025 eV/Å, and ran climbing-image elastic bands to 0.06, at the one k-point (¼, ¼, ¼) and without the program's default test that a top has only one unstable direction. Its energies are single points with a search for lower electronic states, on a shifted 2×2×2 mesh, with a smooth cutoff centred on 510 eV, and are extrapolated to no smearing. PBEsol and RPBE have the same structures, scaled to the host's volume in that functional, with no relaxation or search of their own, so a very low barrier can come out negative. They start from r²SCAN's state, or for a foreign guest from V to Ni afresh, with a moment on it.", "search": "The learned potential PET-MAD-S 1.6 tried 24 random vacancies, each with up to three of its nearest like atoms. 22 stayed open at both ends of a hop with a barrier, and each took its easiest such hop. r²SCAN ran 12 of them for the host's own atom, and these are among those that it confirmed. So they aren't a fair sample of all its sites, and probably favour that atom over a guest. A guest starts from that atom's band. The potential also relaxed three bowed paths for it, and r²SCAN ran the lowest that went another way, if that was about as low. Other neighbours' hops, and the vacancy's way back round the guest, weren't tried.", "definitions": "The substitution energy is that of exchanging a host atom for the guest, with both elements as reservoirs. It and the binding count from any lower state to which the host relaxed once its atom was put back (host_settled_by_eV). A vacancy's formation energy is against its own element too. The binding is positive where the guest makes the vacancy cheaper to form. The barrier is the path's top over its start. The activation over the host's own atom is the guest's barrier, less that atom's on the same hop and less the binding. An element's reference is its crystal, relaxed in each functional: face-centred cubic Rh; body-centred cubic Ta. A rate is (kT/h) exp(−barrier/kT), with that prefactor assumed, for a guest that is already at the start. It ignores the hop back, and so is no rate of diffusion. Neighbours lie within 0.45 Å of the sum of the two covalent radii. Charges and volumes are Bader's, and are null where the program warned of unstable basins at or beside the guest, and for Be, whose charges proved erratic. Moments are Hirshfeld's, and in a host that is otherwise no magnet a small one on the cell alone may be an artefact. atoms_near lists those within 3.6 Å of the guest, by their x, y and z from it in Å. band is at the one k-point, and gives each image's distance of the guest from its start in Å, and its energy in eV. Of the other bands, an unfinished one was usually stopped as too high, so its top is no saddle, and one to no well ends under 0.05 eV below its top. band's_warnings are the program's own codes. estimated_change_at_a_relaxed_volume_eV comes from the pressures and the bulk modulus, and isn't included in any value.", "lab_check": "This sort of host hasn't been checked. In metallic glasses, changes between guests in the main method's mean activation over the host's own atom missed those in measured activation energies of diffusion by 105% of their size.", "known_errors": "Sites differ, and one guest's barriers in one host scatter by a median 60% of their mean. A missed path leaves a barrier too high. Twice as many bowed paths from another seed moved 48 barriers by a mean of 0.000 eV (0.0% of their mean size). Going from the one k-point to the mesh moved 1309 barriers of voids and vacancies by a mean of 0.05 eV (5% of their mean size), and a 3×3×3 mesh then moved 16 voids' barriers by a mean of 0.02 eV (1% of their mean size). VASP's r²SCAN, on the same structures, differed from 23 barriers by a mean of 0.005 eV (0.5% of their mean size). The test of a top's order left 13 voids' barriers unchanged, 12 of them in metallic glasses. Three more, in trial cells of nitrides, gave no comparison, as the repeat found a lower start. No larger cell was tried.", "the_host": {"cells": "3 periodic cells with no surface, chosen from four or five for a low energy and no strong Bragg peak, though so small a cell can be partly ordered or demixed. Learned potentials quenched them from the melt (NEP89, under 1 GPa, at about 800 K/ps; PET-MAD-S 1.6 at about 400 K/ps), with springs to keep hot anions from pairing. The learned PET-MAD-S 1.6 annealed each briefly and kept whichever of 370 or more local disturbances, swaps of unlike atoms among them, lowered it, and r²SCAN relaxed it to about zero stress. Such a glass can still settle further, and a deposited film can be more porous, less pure or crystalline.", "atoms_in_a_cell": {"C": 28, "N": 28, "Ta": 56}, "in_r²SCAN_without_spin": {"density_g_cm3": 13.26, "one_cell's_rough_bulk_modulus_GPa": 240, "states_at_the_Fermi_level_per_eV_and_atom": 0.29, "mean_Bader_charges_e": {"C": -1.75, "N": -1.7, "Ta": 1.73}}}, "over_the_hops": {"on_Ta_sites": {"substitution_energy_eV": {"count": 4, "mean": {"r²SCAN": 1.06, "PBEsol": 1.21, "RPBE": 0.98}, "r²SCAN's_range": [-0.3, 1.99], "r²SCAN's_standard_error": 0.49, "methods'_agreement_beyond_0.05_eV": {"on_each_member's_sign": {"agree": 4, "disagree": 0}, "on_each_pair's_order": {"agree": 5, "disagree": 1}}}, "binding_to_the_vacancy_eV": {"count": 4, "mean": {"r²SCAN": -0.61, "PBEsol": -0.52, "RPBE": -0.52}, "r²SCAN's_range": [-0.99, 0.03], "r²SCAN's_standard_error": 0.22, "methods'_agreement_beyond_0.05_eV": {"on_each_member's_sign": {"agree": 3, "disagree": 0, "too_close_to_tell": 1}, "on_each_pair's_order": {"agree": 3, "disagree": 2, "too_close_to_tell": 1}}}, "barrier_eV": {"count": 4, "mean": {"r²SCAN": 0.56, "PBEsol": 0.63, "RPBE": 0.57}, "r²SCAN's_range": [0.19, 0.89], "r²SCAN's_standard_error": 0.15, "methods'_agreement_beyond_0.05_eV": {"on_each_member's_sign": {"agree": 4, "disagree": 0}, "on_each_pair's_order": {"agree": 5, "disagree": 0, "too_close_to_tell": 1}}}, "activation_over_the_host's_own_atom_eV": {"count": 4, "mean": {"r²SCAN": -0.17, "PBEsol": -0.17, "RPBE": -0.16}, "r²SCAN's_range": [-0.58, 0.3], "r²SCAN's_standard_error": 0.18, "methods'_agreement_beyond_0.05_eV": {"on_each_member's_sign": {"agree": 3, "disagree": 0, "too_close_to_tell": 1}, "on_each_pair's_order": {"agree": 6, "disagree": 0}}}}}, "hops": [{"hop": 1, "cell": 1, "between_sites_of": "Ta", "doubts": ["Some of these results are doubtful; see the notes after them."], "barrier_eV": {"r²SCAN": 0.53, "PBEsol": 0.54, "RPBE": 0.63}, "end_over_start_eV": {"r²SCAN": 0.54, "PBEsol": 0.48, "RPBE": 0.69}, "substitution_energy_eV": {"r²SCAN": -0.3, "PBEsol": -0.16, "RPBE": -0.25}, "binding_to_the_vacancy_eV": {"r²SCAN": -0.74, "PBEsol": -0.75, "RPBE": -0.63}, "activation_over_the_host's_own_atom_eV": {"r²SCAN": -0.27, "PBEsol": -0.29, "RPBE": -0.28}, "barrier_of_the_host's_own_atom_eV": {"r²SCAN": 1.54, "PBEsol": 1.58, "RPBE": 1.54}, "vacancy's_formation_energy_with_no_guest_eV": {"r²SCAN": 2.7, "PBEsol": 3.16, "RPBE": 2.43}, "log10_of_the_hop's_rate_per_s": {"100 °C": {"r²SCAN": 5.7, "PBEsol": 5.6, "RPBE": 4.4, "spread": 1.3}, "400 °C": {"r²SCAN": 9.2, "PBEsol": 9.1, "RPBE": 8.4, "spread": 0.8}}, "in_r²SCAN": {"with_no_vacancy": {"distance_from_the_site_Å": 0.2, "neighbours": {"C": {"count": 3, "shortest_Å": 2.1, "mean_Å": 2.19}, "Ta": {"count": 11, "shortest_Å": 2.71, "mean_Å": 3.1}}, "charge_e": -0.54, "volume_Å³": 17.9, "moment_μB": 0.0}, "at_the_start": {"neighbours": {"C": {"count": 3, "shortest_Å": 2.02, "mean_Å": 2.2}, "Ta": {"count": 9, "shortest_Å": 2.78, "mean_Å": 3.07}}, "charge_e": -0.34, "volume_Å³": 19.0, "moment_μB": 0.0, "atoms_near": "C 0.77 1.83 0.39; C 0.13 -1.18 -1.72; C -2.10 -1.26 0.46; Ta -2.63 0.63 -0.64; Ta -1.69 -0.07 2.24; Ta 1.53 0.78 2.28; Ta 0.72 -2.78 -0.59; Ta -0.05 0.47 -3.00; Ta -0.81 2.65 1.53; Ta -0.07 2.90 -1.33; N -1.74 1.72 -2.14; Ta -1.92 -2.25 -1.67; C -2.74 1.57 1.33; Ta 1.59 -2.19 2.16; C -0.32 1.38 3.31"}, "at_the_top": {"neighbours": {"C": {"count": 2, "shortest_Å": 2.18, "mean_Å": 2.19}, "N": {"count": 1, "shortest_Å": 2.32, "mean_Å": 2.32}, "Ta": {"count": 6, "shortest_Å": 2.81, "mean_Å": 3.13}}, "charge_e": -0.08, "volume_Å³": 20.0, "moment_μB": 0.0, "atoms_near": "C -1.00 1.73 0.87; C -1.58 -1.06 -1.11; N 1.88 -0.36 -1.31; Ta -0.89 -2.66 -0.03; Ta 2.30 -1.83 -0.05; Ta -0.12 0.74 2.84; C -0.36 1.98 -2.24; Ta -1.68 0.50 -2.49; N 0.90 -3.00 0.94; N 2.05 2.81 -0.13; Ta -0.06 -2.21 2.73; Ta 0.58 3.29 1.09"}, "moving_most_across_the_top": "the guest", "at_the_end": {"neighbours": {"C": {"count": 2, "shortest_Å": 2.05, "mean_Å": 2.18}, "N": {"count": 2, "shortest_Å": 2.15, "mean_Å": 2.28}, "Ta": {"count": 7, "shortest_Å": 2.91, "mean_Å": 3.21}}, "charge_e": 0.27, "volume_Å³": 18.0, "moment_μB": 0.3, "cell's_moment_μB": 0.5, "moment's_size_in_each_method_μB": {"r²SCAN": 0.3, "PBEsol": 0.0, "RPBE": 0.0}}, "jump_Å": 2.44, "neighbours_left_behind": 8, "other_atoms_that_moved_over_1_Å": [], "band": [[0.0, 0.0], [0.3, 0.11], [0.9, 0.34], [1.4, 0.19], [1.6, 0.14], [1.8, 0.5], [2.0, 0.44], [2.4, 0.48]], "band's_warnings": ["neb_end_point"], "moved_with_spin": false, "rise_in_the_cell's_pressure_from_start_to_top_GPa": -1.07, "estimated_change_at_a_relaxed_volume_eV": {"barrier": -0.03}}, "notes_on_the_results": {"doubts": ["The end lies under 0.05 eV below the top, on the band or in the single points, so the guest may fall straight back."]}}, {"hop": 2, "cell": 2, "between_sites_of": "Ta", "barrier_eV": {"r²SCAN": 0.64, "PBEsol": 0.72, "RPBE": 0.61}, "end_over_start_eV": {"r²SCAN": -0.25, "PBEsol": -0.22, "RPBE": -0.22}, "substitution_energy_eV": {"r²SCAN": 1.23, "PBEsol": 1.44, "RPBE": 1.08}, "binding_to_the_vacancy_eV": {"r²SCAN": -0.77, "PBEsol": -0.77, "RPBE": -0.66}, "activation_over_the_host's_own_atom_eV": {"r²SCAN": 0.3, "PBEsol": 0.38, "RPBE": 0.37}, "barrier_of_the_host's_own_atom_eV": {"r²SCAN": 1.11, "PBEsol": 1.12, "RPBE": 0.91}, "vacancy's_formation_energy_with_no_guest_eV": {"r²SCAN": 2.4, "PBEsol": 2.93, "RPBE": 2.15}, "log10_of_the_hop's_rate_per_s": {"100 °C": {"r²SCAN": 4.3, "PBEsol": 3.1, "RPBE": 4.6, "spread": 1.5}, "400 °C": {"r²SCAN": 8.4, "PBEsol": 7.7, "RPBE": 8.6, "spread": 0.9}}, "in_r²SCAN": {"with_no_vacancy": {"distance_from_the_site_Å": 0.8, "neighbours": {"C": {"count": 2, "shortest_Å": 2.04, "mean_Å": 2.15}, "N": {"count": 1, "shortest_Å": 2.29, "mean_Å": 2.29}, "Ta": {"count": 6, "shortest_Å": 2.67, "mean_Å": 2.83}}, "charge_e": -0.29, "volume_Å³": 16.9, "moment_μB": 0.0}, "at_the_start": {"neighbours": {"C": {"count": 2, "shortest_Å": 2.09, "mean_Å": 2.1}, "N": {"count": 1, "shortest_Å": 2.25, "mean_Å": 2.25}, "Ta": {"count": 6, "shortest_Å": 2.68, "mean_Å": 3.0}}, "charge_e": 0.01, "volume_Å³": 17.6, "moment_μB": 0.0, "atoms_near": "C 0.94 1.08 1.52; C 0.65 0.97 -1.76; N -1.73 -1.16 -0.87; Ta -1.41 0.69 2.17; N -1.65 -1.30 1.77; Ta 0.38 2.73 0.07; Ta -2.37 0.89 -1.11; C 1.36 -1.94 -1.85; Ta -0.41 -2.89 -1.05; Ta 0.09 -0.68 -3.04; C 1.35 2.19 -1.89; C 0.69 -3.12 0.73; C -1.51 2.86 -1.18; Ta 1.83 -0.10 3.04"}, "at_the_top": {"neighbours": {"C": {"count": 3, "shortest_Å": 2.05, "mean_Å": 2.13}, "Ta": {"count": 7, "shortest_Å": 2.87, "mean_Å": 3.31}}, "charge_e": 0.28, "volume_Å³": 19.3, "moment_μB": 0.0, "atoms_near": "C -0.53 1.08 -1.65; C -0.84 0.96 1.71; C -0.17 -1.71 -1.39; Ta -1.16 2.60 0.37; C -0.17 2.43 -1.64; C 2.45 -0.07 -1.64; Ta -1.41 -0.61 -2.73; C 2.14 -2.16 0.96; Ta 0.23 -0.01 3.24; C -0.85 -3.15 1.01; Ta 0.96 -3.27 -0.48; Ta 1.32 -1.32 -2.91; Ta 1.69 1.67 -2.57; Ta -1.96 -2.83 -0.76; N -3.33 -1.06 -0.65"}, "moving_most_across_the_top": "the guest", "at_the_end": {"neighbours": {"C": {"count": 3, "shortest_Å": 2.16, "mean_Å": 2.28}, "Ta": {"count": 6, "shortest_Å": 2.76, "mean_Å": 3.04}}, "charge_e": -0.03, "volume_Å³": 18.7, "moment_μB": 0.0}, "jump_Å": 2.47, "neighbours_left_behind": 5, "other_atoms_that_moved_over_1_Å": [], "band": [[0.0, 0.0], [0.4, 0.19], [0.8, 0.09], [1.1, 0.32], [1.6, 0.58], [2.0, 0.34], [2.3, -0.07], [2.4, -0.28], [2.5, -0.35]], "other_bands'_tops_eV": ["0.61"], "moved_with_spin": false, "rise_in_the_cell's_pressure_from_start_to_top_GPa": -0.29, "estimated_change_at_a_relaxed_volume_eV": {"barrier": 0.0}}}, {"hop": 3, "cell": 2, "between_sites_of": "Ta", "barrier_eV": {"r²SCAN": 0.89, "PBEsol": 0.98, "RPBE": 0.88}, "end_over_start_eV": {"r²SCAN": 0.66, "PBEsol": 0.82, "RPBE": 0.68}, "substitution_energy_eV": {"r²SCAN": 1.32, "PBEsol": 1.33, "RPBE": 1.2}, "binding_to_the_vacancy_eV": {"r²SCAN": 0.03, "PBEsol": 0.11, "RPBE": 0.04}, "activation_over_the_host's_own_atom_eV": {"r²SCAN": -0.13, "PBEsol": 0.05, "RPBE": -0.1}, "barrier_of_the_host's_own_atom_eV": {"r²SCAN": 0.99, "PBEsol": 0.83, "RPBE": 0.94}, "vacancy's_formation_energy_with_no_guest_eV": {"r²SCAN": 2.45, "PBEsol": 3.0, "RPBE": 2.22}, "log10_of_the_hop's_rate_per_s": {"100 °C": {"r²SCAN": 0.9, "PBEsol": -0.4, "RPBE": 0.9, "spread": 1.3}, "400 °C": {"r²SCAN": 6.5, "PBEsol": 5.8, "RPBE": 6.5, "spread": 0.7}}, "in_r²SCAN": {"with_no_vacancy": {"distance_from_the_site_Å": 0.2, "neighbours": {"C": {"count": 3, "shortest_Å": 1.98, "mean_Å": 2.2}, "N": {"count": 1, "shortest_Å": 2.15, "mean_Å": 2.15}, "Ta": {"count": 11, "shortest_Å": 2.63, "mean_Å": 3.12}}, "charge_e": -0.04, "volume_Å³": 16.2, "moment_μB": 0.0}, "at_the_start": {"neighbours": {"C": {"count": 3, "shortest_Å": 2.0, "mean_Å": 2.14}, "N": {"count": 1, "shortest_Å": 2.14, "mean_Å": 2.14}, "Ta": {"count": 7, "shortest_Å": 2.85, "mean_Å": 3.08}}, "charge_e": 0.24, "volume_Å³": 17.0, "moment_μB": 0.0, "atoms_near": "C -1.25 -0.79 -1.35; C -1.29 -0.06 1.66; N 1.35 0.03 1.67; C 1.77 0.10 -1.47; Ta -2.63 -1.05 0.28; Ta 2.65 1.07 0.28; Ta -1.86 1.58 -1.78; Ta 0.88 1.93 -2.22; Ta 0.64 -1.16 -2.81; Ta -0.07 -1.08 3.12; Ta 2.74 -1.75 -0.73; C -1.09 3.13 -0.50; C -2.69 0.33 2.10; C -0.45 0.64 -3.44; C 1.19 -2.98 -1.52; N -3.41 0.93 -0.40; Ta -0.98 -3.12 -1.48"}, "at_the_top": {"neighbours": {"C": {"count": 3, "shortest_Å": 2.06, "mean_Å": 2.24}, "N": {"count": 1, "shortest_Å": 2.34, "mean_Å": 2.34}, "Ta": {"count": 6, "shortest_Å": 2.66, "mean_Å": 3.05}}, "charge_e": 0.17, "volume_Å³": 16.5, "moment_μB": 0.0, "atoms_near": "C -1.06 -0.89 1.52; C -0.62 2.10 -0.63; N 1.64 -0.87 1.42; C -0.88 -1.63 -1.48; Ta -1.54 0.70 -2.05; C 2.17 -0.73 -1.75; Ta 2.90 0.19 0.04; Ta -2.25 -1.88 0.05; Ta 1.24 1.12 -2.49; N -3.12 0.04 -0.60; C -2.45 -0.57 1.98; Ta -1.11 0.66 3.07; C 2.32 1.76 1.62; Ta 0.24 -1.94 2.90; N -0.61 2.52 2.41"}, "moving_most_across_the_top": "the guest", "at_the_end": {"neighbours": {"C": {"count": 2, "shortest_Å": 2.07, "mean_Å": 2.07}, "N": {"count": 1, "shortest_Å": 2.31, "mean_Å": 2.31}, "Ta": {"count": 7, "shortest_Å": 2.78, "mean_Å": 3.1}}, "charge_e": 0.1, "volume_Å³": 16.8, "moment_μB": 0.0}, "jump_Å": 1.43, "neighbours_left_behind": 4, "other_atoms_that_moved_over_1_Å": [], "band": [[0.0, 0.0], [0.1, 0.01], [0.4, 0.2], [0.7, 0.64], [1.0, 0.88], [1.2, 0.74], [1.4, 0.67]], "moved_with_spin": false, "rise_in_the_cell's_pressure_from_start_to_top_GPa": -0.03, "estimated_change_at_a_relaxed_volume_eV": {"barrier": 0.0}}}, {"hop": 4, "cell": 3, "between_sites_of": "Ta", "barrier_eV": {"r²SCAN": 0.19, "PBEsol": 0.29, "RPBE": 0.13}, "end_over_start_eV": {"r²SCAN": -1.66, "PBEsol": -1.51, "RPBE": -1.65}, "substitution_energy_eV": {"r²SCAN": 1.99, "PBEsol": 2.24, "RPBE": 1.89}, "binding_to_the_vacancy_eV": {"r²SCAN": -0.99, "PBEsol": -0.65, "RPBE": -0.84}, "activation_over_the_host's_own_atom_eV": {"r²SCAN": -0.58, "PBEsol": -0.84, "RPBE": -0.64}, "barrier_of_the_host's_own_atom_eV": {"r²SCAN": 1.76, "PBEsol": 1.78, "RPBE": 1.61}, "vacancy's_formation_energy_with_no_guest_eV": {"PBEsol": 3.62, "RPBE": 2.88}, "log10_of_the_hop's_rate_per_s": {"100 °C": {"r²SCAN": 10.3, "PBEsol": 8.9, "RPBE": 11.1, "spread": 2.2}, "400 °C": {"r²SCAN": 11.7, "PBEsol": 10.9, "RPBE": 12.1, "spread": 1.2}}, "in_r²SCAN": {"with_no_vacancy": {"distance_from_the_site_Å": 0.6, "neighbours": {"N": {"count": 3, "shortest_Å": 2.03, "mean_Å": 2.11}, "Ta": {"count": 7, "shortest_Å": 2.62, "mean_Å": 2.95}}, "charge_e": -0.04, "volume_Å³": 16.7, "moment_μB": 0.0}, "at_the_start": {"neighbours": {"C": {"count": 1, "shortest_Å": 2.19, "mean_Å": 2.19}, "N": {"count": 3, "shortest_Å": 2.05, "mean_Å": 2.12}, "Ta": {"count": 6, "shortest_Å": 2.59, "mean_Å": 3.13}}, "charge_e": 0.43, "volume_Å³": 16.2, "moment_μB": 0.0, "atoms_near": "N 1.61 -0.69 1.05; N -1.05 -1.82 0.41; N -0.53 1.38 -1.57; C -1.45 0.96 1.34; Ta -0.53 2.52 0.26; N 1.27 -1.72 -1.62; Ta 2.97 -0.59 -0.43; Ta -0.54 -2.81 -1.33; Ta -2.93 -1.28 0.00; N -2.19 -1.28 -2.01; Ta 1.50 2.01 -2.06; Ta -1.12 0.33 -3.33; Ta 1.65 -2.58 1.86"}, "at_the_top": {"neighbours": {"C": {"count": 1, "shortest_Å": 2.06, "mean_Å": 2.06}, "N": {"count": 3, "shortest_Å": 1.95, "mean_Å": 2.21}, "Ta": {"count": 7, "shortest_Å": 2.53, "mean_Å": 3.26}}, "charge_e": 0.39, "volume_Å³": 17.3, "moment_μB": 0.0, "atoms_near": "N 1.65 -0.89 0.56; C -1.59 0.88 0.96; N -1.10 -1.86 -0.06; N -0.56 1.33 -2.05; Ta -0.60 2.45 -0.24; N 1.27 -1.85 -2.12; Ta 2.93 -0.70 -0.99; Ta -2.99 -1.35 -0.47; Ta 2.63 -0.03 2.12; Ta -0.55 -2.87 -1.77; Ta 1.61 -2.75 1.41; Ta 1.44 1.93 -2.56; N -2.19 -1.31 -2.49"}, "moving_most_across_the_top": "the guest", "at_the_end": {"neighbours": {"C": {"count": 2, "shortest_Å": 2.05, "mean_Å": 2.11}, "N": {"count": 1, "shortest_Å": 2.19, "mean_Å": 2.19}, "Ta": {"count": 8, "shortest_Å": 2.75, "mean_Å": 2.98}}, "charge_e": -0.23, "volume_Å³": 17.2, "moment_μB": 0.0}, "jump_Å": 2.47, "neighbours_left_behind": 7, "other_atoms_that_moved_over_1_Å": [], "band": [[0.0, 0.0], [0.5, 0.09], [1.1, -0.49], [1.6, -1.18], [1.9, -1.35], [2.4, -1.73], [2.5, -1.81]], "other_bands'_tops_eV": ["0.09"], "moved_with_spin": false, "rise_in_the_cell's_pressure_from_start_to_top_GPa": 0.59, "estimated_change_at_a_relaxed_volume_eV": {"barrier": 0.01}}}], "run_times": ["r²SCAN relaxations and elastic bands in our DFT code, for a hop into a vacancy, 8 runs (111 atoms): 32 to 86 s each on one H200.", "searches for lower electronic states, and single points in r²SCAN, PBEsol and RPBE, in our DFT code, 11 runs (111 to 112 atoms): 37 to 157 s each on one H200.", "a search for paths on the learned potential PET-MAD-S 1.6, 4 runs (111 atoms): 421 to 1,093 s each on 4 vCPUs (AMD EPYC, Intel Xeon).", "r²SCAN relaxations in our DFT code, of a guest on the host's site, 4 runs (112 atoms): 258 to 331 s each on 8 vCPUs (AMD EPYC).", "searches for lower electronic states, and single points in r²SCAN, PBEsol and RPBE, in our DFT code, 3 runs (112 atoms): 1,251 to 1,741 s each on 16 vCPUs (AMD EPYC).", "r²SCAN relaxation of an element's crystal in our DFT code, 2 runs (1 atoms): 9 to 11 s each on 8 vCPUs (AMD EPYC).", "PBEsol relaxation of an element's crystal in our DFT code, 2 runs (1 atoms): 7 to 8 s each on 8 vCPUs (AMD EPYC).", "RPBE relaxation of an element's crystal in our DFT code, 2 runs (1 atoms): 9 s each on 8 vCPUs (AMD EPYC).", "searches for lower electronic states, and single points in r²SCAN, PBEsol and RPBE, in our DFT code (112 atoms): 44 s on one H100."]}